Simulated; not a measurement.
{"film": "Ir", "face": "Ir(211)", "precursor": "Ir(C2H4)2(acac)", "co_reactants": ["O2", "H2"], "abbreviations": {"Hacac": "acetylacetone (enol), C5H8O2", "acac": "acetylacetonate, C5H7O2"}, "about": "A calculated cycle of thermal atomic layer deposition (ALD), in growth on one face of the film itself, so it says nothing of nucleation on another material. Its values are calculated, and use a measurement only where they say so. The precursor and the process may never have been tried, and volatility wasn't calculated. * marks an adsorbed species, (g) a gas and (s) a solid. Formulas show which atoms are joined, and no multiple bonds.", "caveat": "In rev-vdW-DF2's tests of this slab with Cl, CO and an adatom, a finer k-mesh than the energies' moved an energy of adsorption by up to 0.008 eV (0.4%), a wider cell (where the site was the same) by 0.009 eV (0.5%), and more held layers by 0.02 eV (1.2%), where the percentages are of those energies' mean size.", "series": ["Thermal ALD on Ir(211) with O2 and then H2, in which the metal's precursor changes", "Thermal ALD on Ir(211) from Ir(C2H4)2(acac), in which the co-reactant changes", "Thermal ALD from Ir(C2H4)2(acac) and O2 and then H2, in which the film or its face changes"], "conditions": "Ir(C2H4)2(acac) at 10 Pa for 2 s, then O2 at 100 Pa for 10 s, then H2 at 100 Pa for 10 s, each followed by 5 s in vacuum.", "method": {"slab": "The slab was cut from the crystal at rev-vdW-DF2's lattice (a = 3.859 Å), and is 8.5 Å thick, with its lowest 50% of atoms held. It has (111) terraces three atoms wide, between (100) steps.", "dft": "Plane-wave PAW DFT in our DFT code. Each adsorbed fragment and each step was calculated alone on a slab about 11 to 14 Å wide. Learned potentials proposed poses and paths, and rev-vdW-DF2 gave the structures and the adsorbates' harmonic vibrations. r²SCAN+rVV10, optB88-vdW and RPBE are single points on those. optB88-vdW is close kin to rev-vdW-DF2, so their agreement shows little. RPBE has no dispersion, and can leave a molecule unbound on those structures, which acts as a false barrier to its landing, so its kinetics means little for bulky precursors.", "network": "The steps were listed by rule: the loss of each ligand, the scissions of small fragments, chosen transfers of H and of ligands, and the ways to volatile products. A step outside that list may be faster. A metal complex or silane that any of our cycles doses is taken only in the pose in which it lands, even where a step makes it on the face. Some have a form that is lower by 0.2 to about 2 eV, so such a step can be far too slow. A larger ligand breaks down only by the one or two routes that a rough search with the learned potential PET-MAD found easiest, and takes H in one order. That choice matters: for one Ru precursor, adding other cycles' carbon fragments cut the growth 7 to 600 times, and the precursor's own deposition thousands of times.", "rates": "Harmonic transition-state theory, on the adsorbates' own modes less a saddle's lowest, with those under 50 cm⁻¹ raised to that, and ideal gases with their full entropy. There's no tunnelling, and equivalent paths count once. Diffusion and a molecule's landing in its adsorbed state are assumed to have no barrier. An atom joins or leaves a solid, with no barrier, as a bare adatom. On a flat face a lone one usually lies well above the solid, so the last ligand may leave more easily at a real step or island. A metal atom can also do so with one of the face's O, as at a kink, and in a further run with one halogen. Either can give etching, which may or may not be real. Where DFT's layers of a compound film's own elements, or of Al or Zn, gather into islands, atoms also pass straight between those and the solids, which can speed etching as well as growth, though a step's values are a lone adatom's. Other atoms first have to leave theirs.", "simulation": "Our own mean-field rate equations, with 15 sites a nm² and nothing fitted to measurements, ran from the clean face for up to 100 cycles. Residues can go on building up for thousands, so even a growth that isn't marked as still changing may later fall, or stop. By-products never return, one with a metal, Si or B but no C or H leaves no faster than its vapour pressure in that functional allows (where it isn't also a reactant, and the calculated solids and 100 Pa of O2 can make it up; RPBE's is often many powers of ten above the others', and can give false etching), and the face keeps its structure. In a cycle, residues stay on top and block the face, and a solid that their chemical potentials favour is only noted. The precursor was also run by itself, on the steps that all its cycles on this face share, and once more with its metal's carbides, nitrides, oxides and phosphides free to grow and one atomic layer of the film within reach. Any carbon of its own can also become graphite, with no barrier, in a third such run, and in no other. In those three its own O, and its N except on a nitride, are crowded as its other fragments are. No other solid has a surface of its own, so the model can miss the growth of an oxide that ends a real window. The cycles ended sooner only where they repeated exactly, or were very slow to integrate. Any others are marked as still changing if their deposit varied by over 5% plus 0.005 atoms a nm² in the last 30, unless they swing. A swing's mean can depend on the time steps. Bare foreign adatoms that are under 1e-20 a site name no solid, unless the face also holds islands of them, or bare carbon chains.", "crowding": "A fragment's binding weakens as in DFT's layers of it, or of one with the same two or more atoms other than H, and steeply beyond the densest, which a small cell can make too sharp for a large ligand. Any other, and NH3, is raised by the layer's spreading pressure times its van der Waals footprint, and if it's volatile by at most its binding. Any attraction in DFT's layers is left out, unless single atoms gather into islands. A gas with a calculated vapour pressure counts as volatile above 1e-4 Pa, a sharp switch that can itself start or stop the growth. Only this cycle's own layers lend their curves, so another cycle on this face may crowd the same fragment differently. A molecule that may lie on top of the layer takes almost no room, so one that evaporates slowly can pile up past a layer. A metal complex's saddle is raised as its reactants are, and any other by the mean of its two sides. There are no hydrogen bonds between unlike species, so NH3 and H2O are hindered too much. In 5678 of our rev-vdW-DF2 calculations of a fragment or a saddle in a layer of another, made after this rule was chosen, the mean rise was 0.52 eV, and 0.80 eV by this rule, whose mean error was 0.50 eV (77% of the rises' mean size). 40% of those layers were of O, CO, Cl or F, and 75% on pure metals. A full layer can jam, since a step's products need their whole size in it, which can give a false lack of growth. Growth can be very sensitive to those sizes: making one residue 7% smaller cut one cycle's a hundredfold, and giving fragments that differ only in H their own sizes, in place of one, moved some onsets by over 200 K, in several functionals alike. The model also assumes that H crowds only H, that bare metal atoms crowd only each other, that a co-reactant's own O, N, halogen, Si, B, Al or Zn species crowd only each other (but for O beside a halide or oxide precursor), and that all the rest crowd each other. In DFT's layers those groups do crowd each other. The assumption stands in for a real layer's defects and for reactions on top of it, so the groups' amounts can add up to more than a real face holds. One further run has a single group. Where a layer was calculated in two cells, and its lone fragment binds more strongly in the wider one than in the narrower, that gain is left out, as is any smaller repulsion."}, "checks_against_measurements": ["This model missed our pass mark against published processes (70% of each outcome right, and temperatures within 50 K, better than guessing their median and 75% in order). So did an earlier version, whose cases guided its changes. It ran at its own doses, on flat faces, and is fitted to no case, but wasn't built blind to any. Growth counted, self-limited or not, at any temperature that the paper tried, unless one foreign solid stayed favoured. The figures are rev-vdW-DF2's. Its new cases are too few for a pass. Of 6 processes that grew the metal, it grew it in 3, but all of those are just old cases with one more dose. In 6 that grew an oxide or a nitride, it grew no metal, but nothing else either. For 7 precursors, its temperatures of decomposition were a mean 219 K from the published ones (42% of the absolute temperature; +162 K with its sign), or 120 K (23%; +40 K) if their carbon can become graphite, against 85 K for guessing their median. Many of the published ones are only upper bounds, and one is disputed. On the old cases, which are no test of the changes, it grew the metal in 19 of the 24 that did (RPBE in 4, and rev-vdW-DF2 in 2 if every adsorbate crowds every other), and wrongly in 3 of the 11 that didn't. It was off by 78 K (16%; +58 K) in 18 lowest reported temperatures of growth, against 47 K for guessing, and by 267 K (50%; +255 K) in 8 of decomposition, or 126 K (24%; +37 K) with graphite, against 86 K. Temperatures outside 50 to 650 °C count as those ends, and without graphite 9 of the 15 precursors didn't decompose below 650 °C. Most of the processes that grew the metal burn the ligands of Ru, Rh or Ir, and none confirms the model's growth from a chloride, or of a silicide or an aluminide.", "Against the tabulated enthalpies of 26 whole reactions of 12 precursors (halides, carbonyls and RuO₄), for each molecule of precursor, the mean absolute error was 1.57 eV (47% of the mean size) in rev-vdW-DF2, 1.59 (47%) in r²SCAN+rVV10, 1.94 (57%) in optB88-vdW and 1.76 (52%) in RPBE. Every one was too far uphill in every method, so the methods' spread doesn't show this error. VASP repeated three of them in all but RPBE, and was a further 0.05 to 0.36 eV uphill (2% to 13% of the error). In rev-vdW-DF2, 93 differences between them of over 0.3 eV (5.1 on average) were 15% off, and 95% had the right sign. So rev-vdW-DF2 missed our pass mark (0.5 eV and 15%). For 3 that burn two precursors' ligands, the mean absolute error was 5.53 eV (8.9% of the mean size) in rev-vdW-DF2, 4.46 (7.1%) in r²SCAN+rVV10, 5.67 (9.1%) in optB88-vdW and 4.88 (7.8%) in RPBE. So rev-vdW-DF2 missed our pass mark (the same).", "Against 15 barriers of small molecules on Ru, Rh, Ir and NiAl, derived from measurements (three are those of functionals that match molecular beams, one of them RPBE), the mean absolute error was 0.41 eV (46% of the mean size) in rev-vdW-DF2, 0.50 (55%) in r²SCAN+rVV10, 0.35 (39%) in optB88-vdW and 0.16 (18%) in RPBE. On average rev-vdW-DF2 put the 7 from the gas 0.56 eV (77%) too low, the 5 splittings on the surface 0.29 eV (31%) too low and the 3 recombinations 0.28 eV (22%) too high. In rev-vdW-DF2, 29 differences between them of over 0.2 eV (0.87 on average) were 58% off, and 86% had the right sign. So rev-vdW-DF2 missed our pass mark (0.2 eV and 25%, with differences under 50% off and 85% right in sign). RPBE met it. Trends between faces are barely tested. No measured case had a halogen, a precursor or a large ligand, or was on Mo or a silicide.", "Against 9 binding energies of H, O and small molecules on Ru, Rh and Ir, derived from measurements, the mean absolute error was 0.33 eV (29% of the mean size) in rev-vdW-DF2, 0.49 (43%) in r²SCAN+rVV10, 0.33 (29%) in optB88-vdW and 0.29 (25%) in RPBE. In rev-vdW-DF2, all of them were too strong. RPBE's error is mostly that of NH₃ and two alkanes, which it binds too weakly or not at all. In rev-vdW-DF2, 7 differences between them of over 0.2 eV (0.61 on average) were 25% off, and 100% had the right sign. So rev-vdW-DF2 missed our pass mark (0.2 eV and 25%, with differences under 50% off and 85% right in sign). Trends between faces are barely tested. No measured case had a halogen, a precursor or a large ligand, or was on Mo or a compound."], "this_network": {"fragments": 71, "steps": {"with a saddle": 131, "with no saddle on their lowest proposed path": 2, "with an estimated top": 2}, "layers": 12}, "how_steps_are_given": "Each functional's list is the reaction energy and the barrier (electronic, in eV), and log10 of the rate constant per second at 200, 300 and 400 °C. All are for the bare face, and count from reactants that lie apart, so crowding changes them. A rate is the constant times each reactant's coverage, and a landing's is for one site at its dose's pressure. The bonds and the prefactor are rev-vdW-DF2's, and the prefactor goes with the electronic barrier at 300 °C. The lists of fastest steps rank only scissions, chosen transfers and desorption, and not additions or most other reverse steps, which may be faster.", "cycle": {"simulation": "rev-vdW-DF2's at 250 °C", "outcome": "self-limited growth", "its last cycle's balance for each Ir atom, to two figures, without traces but with side reactions, which an endless supply of gas can make huge": "Ir(C2H4)2(acac)(g) + 1.8 H2(g) + 9.8 O2(g) → Ir(s) + 0.08 CH3CHO(g) + 0.62 C2H4(g) + 6.2 CO2(g) + 1.3 CO(g) + 7.8 H2O(g)", "route": "One closed route along that cycle's net flows, for one unit of Ir. Others run beside it, so its net reaction needn't be the balance. On balance this route takes up no H2.", "net": {"reaction": "Ir(C2H4)2(acac)(g) + 21/4 O2(g) → Ir(s) + 2 C2H4(g) + 4 CO2(g) + CO(g) + 7/2 H2O(g)", "electronic energy, and free energy at 200, 300 and 400 °C with each gas at 1 bar, in eV": {"rev-vdW-DF2": [-20.59, -23.64, -24.26, -24.87], "r²SCAN+rVV10": [-20.11, -23.16, -23.78, -24.39], "optB88-vdW": [-20.54, -23.59, -24.21, -24.82], "RPBE": [-20.82, -23.87, -24.49, -25.1]}, "agreement": "The functionals agree on the sign at 300 °C, where they differ by up to 0.71 eV, or 3% of its mean size.", "by_other_methods": {"about": "Enthalpy at 298 K, partly from measurement. The gases and the solid's free atoms are in each method, in Gaussians, with rev-vdW-DF2's vibrations. The atoms condense by their elements' measured enthalpies of sublimation (CRC Handbook, 2000), and a compound forms from its elements in rev-vdW-DF2. It has no spin–orbit coupling, whose lowering of a heavy atom would put deposition further downhill. No rate or simulation uses it. Against the tabulated enthalpies of 12 reductions of gaseous halides and oxides by H₂, the mean absolute error was 0.46 eV (20% of the mean size) in ωB97M-V, 0.55 (23%) in ωB97M(2) and 0.35 (15%) in CCSD(T). So ωB97M-V missed our pass mark (0.5 eV and 15%). On the 26 reactions by which the slabs' methods were checked, the mean absolute error was 0.72 eV (21% of the mean size) in ωB97M-V, 0.85 (25%) in ωB97M(2) and 0.32 (9.4%) in CCSD(T). On the 3 that burn ligands, the mean absolute error was 1.68 eV (2.7% of the mean size) in ωB97M-V, 1.68 (2.7%) in ωB97M(2) and 0.32 (2.1%) in CCSD(T) (on the 1 that gave a value). No scored case had Rh or Ir.", "enthalpy_at_25_°C_eV": {"CCSD(T)": -22.46, "ωB97M-V": -22.1, "ωB97M(2)": -21.56}}}, "doses": [{"dose": "Ir(C2H4)2(acac)", "sum": "Ir(C2H4)2(acac)(g) → Ir(s) + CH3C(CH)O* + 2 C2H4(g) + CO(g) + 3/2 H2(g) + 1/2 C2*", "steps": [{"step": "Ir(C2H4)2(acac)(g) → Ir(C2H4)2(acac)*", "rev-vdW-DF2": [-3.2, 0.0, 3.6, 3.6, 3.6], "r²SCAN+rVV10": [-3.92, 0.0, 3.6, 3.6, 3.6], "optB88-vdW": [-3.1, 0.0, 3.6, 3.6, 3.6], "RPBE": [-0.46, 0.0, 1.6, 0.8, 0.2]}, {"step": "Ir(C2H4)2(acac)* → Ir(C2H4)2* + acac*", "note": "Its top is the highest of several saddles.", "rev-vdW-DF2": [-2.22, 0.04, 13.0, 13.1, 13.1], "r²SCAN+rVV10": [-2.28, 0.17, 12.3, 12.7, 13.0], "optB88-vdW": [-2.11, 0.0, 13.0, 13.1, 13.1], "RPBE": [-2.51, 0.0, 13.0, 13.1, 13.1], "bonds_at_the_saddle": "Ir–O 2.66 Å", "log10_prefactor": 13.5}, {"step": "acac* → CH3C(CH)O* + CH3CO*", "rev-vdW-DF2": [-0.55, 0.65, 6.5, 7.7, 8.5], "r²SCAN+rVV10": [-0.6, 0.68, 6.2, 7.4, 8.3], "optB88-vdW": [-0.56, 0.64, 6.7, 7.8, 8.6], "RPBE": [-0.72, 0.66, 6.5, 7.6, 8.5], "bonds_at_the_saddle": "C–C 2.10 Å", "log10_prefactor": 13.4}, {"step": "Ir(C2H4)2* → Ir(C2H4)* + C2H4*", "rev-vdW-DF2": [-0.76, 0.13, 11.2, 11.5, 11.7], "r²SCAN+rVV10": [-0.77, 0.11, 11.4, 11.7, 11.8], "optB88-vdW": [-0.78, 0.15, 11.0, 11.3, 11.5], "RPBE": [-0.96, 0.13, 11.2, 11.5, 11.7], "bonds_at_the_saddle": "Ir–C 2.31 Å", "log10_prefactor": 12.6}, {"step": "Ir(C2H4)* → Ir* + C2H4*", "rev-vdW-DF2": [0.06, 0.67, 5.2, 6.5, 7.3], "r²SCAN+rVV10": [0.06, 0.67, 5.3, 6.5, 7.3], "optB88-vdW": [0.07, 0.67, 5.2, 6.5, 7.3], "RPBE": [0.22, 0.84, 3.5, 5.0, 6.1], "bonds_at_the_saddle": "Ir–C 3.08 Å", "log10_prefactor": 12.4}, {"step": "CH3CO* → CH2CO* + H*", "rev-vdW-DF2": [0.04, 1.0, 3.5, 5.1, 6.2], "r²SCAN+rVV10": [0.0, 0.93, 4.3, 5.7, 6.8], "optB88-vdW": [0.1, 1.11, 2.3, 4.1, 5.4], "RPBE": [0.13, 1.13, 2.2, 4.0, 5.3], "bonds_at_the_saddle": "C–H 1.49 Å", "log10_prefactor": 13.9}, {"step": "CH2CO* → CO* + CH2*", "rev-vdW-DF2": [-1.27, 0.03, 12.3, 12.3, 12.3], "r²SCAN+rVV10": [-1.44, 0.0, 12.6, 12.6, 12.6], "optB88-vdW": [-1.28, 0.05, 12.1, 12.2, 12.2], "RPBE": [-1.38, 0.02, 12.4, 12.4, 12.4], "bonds_at_the_saddle": "C–C 1.54 Å", "log10_prefactor": 12.6}, {"step": "C2H4* → C2H4(g)", "times": "2", "rev-vdW-DF2": [2.01, 2.01, -4.3, -0.7, 1.8], "r²SCAN+rVV10": [2.26, 2.26, -7.0, -2.9, -0.1], "optB88-vdW": [1.94, 1.94, -3.6, -0.1, 2.3], "RPBE": [1.32, 1.32, 3.0, 5.3, 7.0], "log10_prefactor": 17.0}, {"step": "CO* → CO(g)", "rev-vdW-DF2": [2.45, 2.45, -9.7, -5.3, -2.3], "r²SCAN+rVV10": [2.71, 2.71, -12.5, -7.6, -4.2], "optB88-vdW": [2.4, 2.4, -9.1, -4.8, -1.9], "RPBE": [2.14, 2.14, -6.4, -2.6, 0.1], "log10_prefactor": 16.2}, {"step": "CH2* → CH* + H*", "rev-vdW-DF2": [-0.4, 0.49, 8.3, 9.0, 9.6], "r²SCAN+rVV10": [-0.51, 0.47, 8.5, 9.3, 9.8], "optB88-vdW": [-0.3, 0.57, 7.5, 8.4, 9.0], "RPBE": [-0.27, 0.56, 7.5, 8.4, 9.1], "bonds_at_the_saddle": "C–H 1.22 Å", "log10_prefactor": 13.4}, {"step": "CH* → C* + H*", "times": "1/2", "rev-vdW-DF2": [0.05, 0.94, 4.4, 6.0, 7.1], "r²SCAN+rVV10": [-0.08, 0.89, 4.9, 6.4, 7.4], "optB88-vdW": [0.09, 0.99, 3.9, 5.5, 6.7], "RPBE": [0.12, 0.99, 3.9, 5.5, 6.7], "bonds_at_the_saddle": "C–H 1.51 Å", "log10_prefactor": 14.2}, {"step": "CH* + C* → CHC*", "times": "1/2", "rev-vdW-DF2": [-0.23, 1.12, 1.4, 3.5, 4.9], "r²SCAN+rVV10": [-0.16, 1.18, 0.8, 3.0, 4.5], "optB88-vdW": [-0.19, 1.12, 1.4, 3.4, 4.9], "RPBE": [-0.15, 1.17, 0.9, 3.0, 4.5], "bonds_at_the_saddle": "C–C 2.28 Å", "log10_prefactor": 13.3}, {"step": "CHC* → C2* + H*", "times": "1/2", "rev-vdW-DF2": [0.2, 1.07, 3.0, 4.9, 6.1], "r²SCAN+rVV10": [0.09, 1.04, 3.3, 5.1, 6.3], "optB88-vdW": [0.26, 1.13, 2.4, 4.3, 5.7], "RPBE": [0.26, 1.14, 2.4, 4.3, 5.6], "bonds_at_the_saddle": "C–H 1.53 Å", "log10_prefactor": 14.3}, {"step": "2 H* → H2*, with no saddle by assumption", "times": "3/2", "note": "Many starts of H2* fell apart as they relaxed on the learned potential PET-MAD, so the simulation lets it split and rejoin with no saddle, beside any path that has one. DFT didn't test that.", "reaction_energy_eV": {"rev-vdW-DF2": 1.48, "r²SCAN+rVV10": 1.76, "optB88-vdW": 1.35, "RPBE": 1.31}}, {"step": "H2* → H2(g)", "times": "3/2", "rev-vdW-DF2": [0.06, 0.06, 11.6, 11.6, 11.5], "r²SCAN+rVV10": [0.07, 0.07, 11.5, 11.5, 11.4], "optB88-vdW": [0.07, 0.07, 11.4, 11.4, 11.4], "RPBE": [-0.02, 0.0, 12.4, 12.2, 12.1], "log10_prefactor": 12.1}, {"step": "Ir* → Ir(s)", "reaction_energy_eV": {"rev-vdW-DF2": -0.52, "r²SCAN+rVV10": -0.51, "optB88-vdW": -0.49, "RPBE": -0.47}}]}, {"dose": "O2", "sum": "1/2 Ir(s) + CH3C(CH)O* + 21/4 O2(g) + 1/2 C2* → 1/2 IrO3* + 4 CO2(g) + 2 H2O(g)", "steps": [{"step": "CH3C(CH)O* → CH3CO* + CH*", "rev-vdW-DF2": [-0.5, 1.0, 2.5, 4.3, 5.5], "r²SCAN+rVV10": [-0.59, 1.05, 2.0, 3.9, 5.2], "optB88-vdW": [-0.44, 1.09, 1.6, 3.5, 4.9], "RPBE": [-0.51, 1.11, 1.4, 3.4, 4.7], "bonds_at_the_saddle": "C–C 1.78 Å", "log10_prefactor": 13.1}, {"step": "CH3CO* → CH2CO* + H*", "values": "as above"}, {"step": "CH2CO* → CO* + CH2*", "values": "as above"}, {"step": "O2(g) → O2*", "times": "21/4", "rev-vdW-DF2": [-2.56, 0.0, 5.2, 5.1, 5.1], "r²SCAN+rVV10": [-2.52, 0.0, 5.2, 5.1, 5.1], "optB88-vdW": [-2.58, 0.0, 5.2, 5.1, 5.1], "RPBE": [-1.97, 0.0, 5.2, 5.1, 5.1]}, {"step": "O2* → 2 O*", "times": "21/4", "rev-vdW-DF2": [-2.69, 0.01, 13.0, 13.0, 13.0], "r²SCAN+rVV10": [-2.9, 0.04, 12.7, 12.8, 12.8], "optB88-vdW": [-2.71, 0.0, 13.0, 13.1, 13.1], "RPBE": [-2.59, 0.0, 13.0, 13.1, 13.1], "bonds_at_the_saddle": "O–O 1.54 Å", "log10_prefactor": 13.1}, {"step": "CH2* → CH* + H*", "values": "as above"}, {"step": "CH* → C* + H*", "times": "2", "values": "as above"}, {"step": "C2* + O* → CCO*", "times": "1/2", "rev-vdW-DF2": [0.37, 2.06, -8.7, -4.8, -2.2], "r²SCAN+rVV10": [0.51, 2.23, -10.6, -6.4, -3.5], "optB88-vdW": [0.33, 2.04, -8.5, -4.7, -2.0], "RPBE": [0.2, 2.02, -8.3, -4.5, -1.9], "bonds_at_the_saddle": "C–O 2.04 Å", "log10_prefactor": 13.2}, {"step": "CCO* → CO* + C*", "times": "1/2", "rev-vdW-DF2": [-1.06, 0.35, 9.6, 10.2, 10.7], "r²SCAN+rVV10": [-1.23, 0.32, 9.9, 10.5, 10.9], "optB88-vdW": [-1.14, 0.31, 10.0, 10.6, 11.0], "RPBE": [-1.28, 0.14, 11.8, 12.0, 12.2], "bonds_at_the_saddle": "C–C 1.76 Å", "log10_prefactor": 13.3}, {"step": "C* + O* → CO*", "times": "5/2", "rev-vdW-DF2": [-0.77, 1.3, -0.9, 1.5, 3.2], "r²SCAN+rVV10": [-0.7, 1.4, -1.9, 0.7, 2.5], "optB88-vdW": [-0.83, 1.34, -1.3, 1.1, 2.9], "RPBE": [-1.08, 1.45, -2.5, 0.2, 2.1], "bonds_at_the_saddle": "C–O 1.97 Å", "log10_prefactor": 13.0}, {"step": "CO* + O* → CO2*", "times": "4", "rev-vdW-DF2": [1.27, 1.66, -5.4, -2.3, -0.1], "r²SCAN+rVV10": [1.4, 1.81, -7.0, -3.6, -1.3], "optB88-vdW": [1.28, 1.67, -5.5, -2.4, -0.2], "RPBE": [1.3, 1.84, -7.3, -3.9, -1.5], "bonds_at_the_saddle": "C–O 1.68 Å", "log10_prefactor": 12.3}, {"step": "CO2* → CO2(g)", "times": "4", "rev-vdW-DF2": [0.62, 0.62, 9.2, 10.3, 11.0], "r²SCAN+rVV10": [0.79, 0.79, 7.4, 8.8, 9.7], "optB88-vdW": [0.61, 0.61, 9.3, 10.3, 11.1], "RPBE": [0.07, 0.07, 13.0, 13.1, 13.1], "log10_prefactor": 15.7}, {"step": "H* + O* → OH*", "times": "4", "rev-vdW-DF2": [0.29, 1.23, 0.3, 2.6, 4.1], "r²SCAN+rVV10": [0.32, 1.3, -0.4, 2.0, 3.6], "optB88-vdW": [0.26, 1.27, 0.0, 2.3, 3.9], "RPBE": [0.27, 1.34, -0.8, 1.7, 3.4], "bonds_at_the_saddle": "O–H 1.39 Å", "log10_prefactor": 13.4}, {"step": "2 OH* → H2O* + O*", "times": "2", "rev-vdW-DF2": [0.44, 0.77, 5.8, 7.1, 7.9], "r²SCAN+rVV10": [0.52, 0.92, 4.2, 5.7, 6.8], "optB88-vdW": [0.45, 0.79, 5.6, 6.9, 7.8], "RPBE": [0.38, 0.66, 7.0, 8.0, 8.7], "bonds_at_the_saddle": "O–H 1.16 Å, H–O 1.27 Å", "log10_prefactor": 13.8}, {"step": "H2O* → H2O(g)", "times": "2", "rev-vdW-DF2": [0.72, 0.72, 7.8, 9.0, 9.7], "r²SCAN+rVV10": [0.9, 0.9, 5.9, 7.4, 8.4], "optB88-vdW": [0.71, 0.71, 8.0, 9.1, 9.8], "RPBE": [0.29, 0.29, 12.4, 12.8, 13.0], "log10_prefactor": 15.3}, {"step": "Ir(s) + O* → IrO*, as at a kink, with no saddle by assumption", "times": "1/2", "reaction_energy_eV": {"rev-vdW-DF2": 0.42, "r²SCAN+rVV10": 0.43, "optB88-vdW": 0.41, "RPBE": 0.21}}, {"step": "IrO* + O* → IrO2*", "times": "1/2", "rev-vdW-DF2": [0.89, 1.26, -0.7, 1.7, 3.3], "r²SCAN+rVV10": [0.86, 1.35, -1.7, 0.8, 2.6], "optB88-vdW": [0.9, 1.25, -0.6, 1.7, 3.3], "RPBE": [1.19, 1.31, -1.2, 1.2, 2.9], "bonds_at_the_saddle": "Ir–O 2.44 Å", "log10_prefactor": 12.7}, {"step": "IrO2* + O* → IrO3*", "times": "1/2", "rev-vdW-DF2": [1.4, 1.76, -5.0, -1.8, 0.5], "r²SCAN+rVV10": [1.52, 1.95, -7.1, -3.5, -0.9], "optB88-vdW": [1.39, 1.74, -4.8, -1.6, 0.7], "RPBE": [1.37, 1.66, -4.0, -0.9, 1.2], "bonds_at_the_saddle": "Ir–O 2.78 Å", "log10_prefactor": 13.7}]}, {"dose": "H2", "sum": "1/2 IrO3* + 3/2 H2(g) → 1/2 Ir(s) + 3/2 H2O(g)", "steps": [{"step": "IrO3* → IrO2* + O*", "times": "1/2", "rev-vdW-DF2": [-1.4, 0.36, 9.1, 9.7, 10.2], "r²SCAN+rVV10": [-1.52, 0.43, 8.3, 9.1, 9.7], "optB88-vdW": [-1.39, 0.35, 9.1, 9.8, 10.3], "RPBE": [-1.37, 0.29, 9.8, 10.3, 10.7], "bonds_at_the_saddle": "Ir–O 2.78 Å", "log10_prefactor": 12.9}, {"step": "IrO2* → IrO* + O*", "times": "1/2", "rev-vdW-DF2": [-0.89, 0.36, 9.4, 10.1, 10.6], "r²SCAN+rVV10": [-0.86, 0.49, 8.0, 9.0, 9.6], "optB88-vdW": [-0.9, 0.35, 9.5, 10.2, 10.6], "RPBE": [-1.19, 0.12, 12.0, 12.2, 12.4], "bonds_at_the_saddle": "Ir–O 2.44 Å", "log10_prefactor": 13.3}, {"step": "H2(g) → H2*", "times": "3/2", "rev-vdW-DF2": [-0.06, 0.0, 5.8, 5.7, 5.7], "r²SCAN+rVV10": [-0.07, 0.0, 5.8, 5.7, 5.7], "optB88-vdW": [-0.07, 0.0, 5.8, 5.7, 5.7], "RPBE": [0.02, 0.02, 5.8, 5.7, 5.7]}, {"step": "H2* → 2 H*, with no saddle by assumption", "times": "3/2", "note": "Many starts of H2* fell apart as they relaxed on the learned potential PET-MAD, so the simulation lets it split and rejoin with no saddle, beside any path that has one. DFT didn't test that.", "reaction_energy_eV": {"rev-vdW-DF2": -1.48, "r²SCAN+rVV10": -1.76, "optB88-vdW": -1.35, "RPBE": -1.31}}, {"step": "IrO* → Ir(s) + O*, as at a kink, with no saddle by assumption", "times": "1/2", "reaction_energy_eV": {"rev-vdW-DF2": -0.42, "r²SCAN+rVV10": -0.43, "optB88-vdW": -0.41, "RPBE": -0.21}}, {"step": "H* + O* → OH*", "times": "3", "values": "as above"}, {"step": "2 OH* → H2O* + O*", "times": "3/2", "values": "as above"}, {"step": "H2O* → H2O(g)", "times": "3/2", "values": "as above"}]}]}, "competing_reactions": {"fastest_steps_of_each_reactant_and_ligand": {"Ir(C2H4)2(acac)*": [{"step": "Ir(C2H4)2(acac)* → Ir(C2H4)2* + acac*", "values": "as above"}, {"step": "Ir(C2H4)2(acac)* → Ir(C2H4)(acac)* + C2H4*", "note": "Its top is the highest of several saddles.", "rev-vdW-DF2": [-2.37, 0.22, 11.0, 11.5, 11.8], "r²SCAN+rVV10": [-2.45, 0.33, 9.9, 10.5, 11.0], "optB88-vdW": [-2.33, 0.14, 11.8, 12.2, 12.4], "RPBE": [-2.54, 0.0, 13.0, 13.1, 13.1], "bonds_at_the_saddle": "Ir–C 2.11 Å", "log10_prefactor": 13.4}, {"step": "Ir(C2H4)2(acac)* → Ir(CH3C(O)CC(CH3)O)(C2H4)2* + H*", "rev-vdW-DF2": [-1.66, 0.83, 6.0, 7.5, 8.5], "r²SCAN+rVV10": [-1.76, 0.93, 4.9, 6.6, 7.7], "optB88-vdW": [-1.49, 0.8, 6.4, 7.8, 8.8], "RPBE": [-1.42, 0.57, 8.8, 9.8, 10.5], "bonds_at_the_saddle": "C–H 1.52 Å", "log10_prefactor": 14.8}, {"step": "Ir(C2H4)2(acac)* → Ir(C2H4)2(acac)(g)", "rev-vdW-DF2": [3.2, 3.2, -14.2, -8.2, -4.0], "r²SCAN+rVV10": [3.92, 3.92, -21.9, -14.5, -9.4], "optB88-vdW": [3.1, 3.1, -13.1, -7.3, -3.2], "RPBE": [0.46, 0.46, 13.0, 13.1, 13.1], "log10_prefactor": 19.9}], "O2*": [{"step": "O2* → 2 O*", "values": "as above"}, {"step": "O2* → O2(g)", "rev-vdW-DF2": [2.56, 2.56, -10.3, -5.6, -2.4], "r²SCAN+rVV10": [2.52, 2.52, -9.8, -5.3, -2.1], "optB88-vdW": [2.58, 2.58, -10.4, -5.7, -2.5], "RPBE": [1.97, 1.97, -4.0, -0.4, 2.0], "log10_prefactor": 16.9}], "H2*": [{"step": "H2* → H2(g)", "values": "as above"}, {"step": "H2* → 2 H*", "rev-vdW-DF2": [-1.48, 0.1, 10.3, 10.5, 10.6], "r²SCAN+rVV10": [-1.76, 0.04, 11.0, 11.0, 11.1], "optB88-vdW": [-1.35, 0.12, 10.1, 10.3, 10.5], "RPBE": [-1.31, 0.23, 9.0, 9.4, 9.6], "bonds_at_the_saddle": "H–H 0.77 Å", "log10_prefactor": 11.4}], "C2H4*": [{"step": "C2H4* → CH2CH* + H*", "rev-vdW-DF2": [-0.37, 0.27, 10.9, 11.2, 11.5], "r²SCAN+rVV10": [-0.5, 0.19, 11.7, 11.9, 12.0], "optB88-vdW": [-0.31, 0.34, 10.1, 10.6, 10.9], "RPBE": [-0.34, 0.3, 10.6, 11.0, 11.2], "bonds_at_the_saddle": "C–H 1.53 Å", "log10_prefactor": 13.6}, {"step": "C2H4* → 2 CH2*", "rev-vdW-DF2": [-0.19, 1.06, 2.4, 4.3, 5.7], "r²SCAN+rVV10": [-0.26, 1.05, 2.5, 4.4, 5.7], "optB88-vdW": [-0.18, 1.08, 2.1, 4.1, 5.5], "RPBE": [-0.22, 1.05, 2.5, 4.4, 5.7], "bonds_at_the_saddle": "C–C 2.05 Å", "log10_prefactor": 13.6}, {"step": "C2H4* → C2H4(g)", "values": "as above"}], "acac*": [{"step": "acac* → CH3C(O)CC(CH3)O* + H*", "rev-vdW-DF2": [-0.38, 0.55, 8.3, 9.2, 9.8], "r²SCAN+rVV10": [-0.44, 0.57, 8.1, 9.0, 9.7], "optB88-vdW": [-0.37, 0.57, 8.2, 9.1, 9.7], "RPBE": [-0.48, 0.51, 8.8, 9.6, 10.1], "bonds_at_the_saddle": "C–H 1.49 Å", "log10_prefactor": 14.1}, {"step": "acac* → CH3C(CH)O* + CH3CO*", "values": "as above"}, {"step": "acac* + O* → CH3C(O)CC(CH3)O* + OH*", "rev-vdW-DF2": [-0.09, 1.92, -6.7, -3.3, -0.9], "r²SCAN+rVV10": [-0.12, 2.01, -7.7, -4.1, -1.6], "optB88-vdW": [-0.11, 1.88, -6.3, -3.0, -0.6], "RPBE": [-0.2, 2.28, -10.5, -6.5, -3.6], "bonds_at_the_saddle": "C–H 1.32 Å, H–O 1.40 Å", "log10_prefactor": 13.6}]}, "the_precursor_alone": {"about": "One dose and purge of the precursor on the clean face at 400 °C, in rev-vdW-DF2's simulation.", "gases_given_off_less_taken_up_per_nm2": {"H2(g)": 12, "CO(g)": 3.4, "Ir(C2H4)2(acac)(g)": -1.7, "C2H4(g)": 0.52, "CH2CO(g)": 0.016, "C2H2(g)": 0.0058}, "left_on_each_nm2": {"C2*": 5.5}, "one_of_its_routes": "Ir(C2H4)2(acac)(g) → Ir(s) + 2 C2H4(g) + 2 CO(g) + 7/2 H2(g) + 3/2 C2*", "steps": [{"step": "Ir(C2H4)2(acac)(g) → Ir(C2H4)2(acac)*", "values": "as above"}, {"step": "Ir(C2H4)2(acac)* → Ir(C2H4)2* + acac*", "values": "as above"}, {"step": "acac* → CH3C(O)CC(CH3)O* + H*", "values": "as above"}, {"step": "CH3C(O)CC(CH3)O* → CH3C(O)CC(CH2)O* + H*", "rev-vdW-DF2": [-0.12, 0.86, 4.5, 5.8, 6.7], "r²SCAN+rVV10": [-0.32, 0.89, 4.1, 5.5, 6.5], "optB88-vdW": [0.01, 0.89, 4.2, 5.6, 6.6], "RPBE": [0.61, 1.15, 1.4, 3.2, 4.6], "bonds_at_the_saddle": "C–H 1.93 Å", "log10_prefactor": 13.4}, {"step": "CH3C(O)CC(CH2)O* → CH3C(O)CC(CH)O* + H*", "rev-vdW-DF2": [-0.3, 0.63, 7.4, 8.3, 9.0], "r²SCAN+rVV10": [-0.48, 0.54, 8.4, 9.1, 9.7], "optB88-vdW": [-0.16, 0.77, 5.9, 7.1, 8.0], "RPBE": [-0.13, 0.81, 5.5, 6.8, 7.7], "bonds_at_the_saddle": "C–H 1.43 Å", "log10_prefactor": 13.9}, {"step": "CH3C(O)CC(CH)O* → CH2C(O)CC(CH)O* + H*", "rev-vdW-DF2": [-0.44, 0.71, 6.0, 7.1, 7.9], "r²SCAN+rVV10": [-0.49, 0.65, 6.6, 7.6, 8.3], "optB88-vdW": [-0.41, 0.79, 5.1, 6.3, 7.2], "RPBE": [-0.4, 0.91, 3.8, 5.3, 6.3], "bonds_at_the_saddle": "C–H 1.37 Å", "log10_prefactor": 13.3}, {"step": "CH2C(O)CC(CH)O* → CH2C(O)CCO* + CH*", "rev-vdW-DF2": [-0.09, 1.33, 0.4, 2.8, 4.5], "r²SCAN+rVV10": [-0.07, 1.38, -0.2, 2.3, 4.1], "optB88-vdW": [-0.05, 1.35, 0.2, 2.6, 4.3], "RPBE": [-0.26, 1.31, 0.6, 3.0, 4.6], "bonds_at_the_saddle": "C–C 2.25 Å", "log10_prefactor": 14.5}, {"step": "Ir(C2H4)2* → Ir(C2H4)* + C2H4*", "values": "as above"}, {"step": "CH2C(O)CCO* → CHC(O)CCO* + H*", "rev-vdW-DF2": [-0.11, 0.64, 8.2, 9.2, 9.9], "r²SCAN+rVV10": [-0.22, 0.67, 7.8, 8.9, 9.6], "optB88-vdW": [-0.02, 0.67, 7.8, 8.9, 9.6], "RPBE": [-0.21, 0.47, 10.0, 10.7, 11.2], "bonds_at_the_saddle": "C–H 1.48 Å", "log10_prefactor": 14.8}, {"step": "CHC(O)CCO* → CHC(C)O* + CO*", "rev-vdW-DF2": [-1.73, 0.51, 8.3, 9.2, 9.9], "r²SCAN+rVV10": [-1.87, 0.59, 7.5, 8.5, 9.3], "optB88-vdW": [-1.75, 0.46, 8.8, 9.6, 10.2], "RPBE": [-2.02, 0.45, 9.0, 9.8, 10.3], "bonds_at_the_saddle": "C–C 1.93 Å", "log10_prefactor": 13.7}, {"step": "CHC(C)O* → CCO* + CH*", "rev-vdW-DF2": [-0.02, 0.92, 4.3, 5.9, 7.1], "r²SCAN+rVV10": [-0.06, 0.97, 3.8, 5.5, 6.7], "optB88-vdW": [0.04, 0.9, 4.4, 6.1, 7.2], "RPBE": [0.0, 0.91, 4.3, 5.9, 7.1], "bonds_at_the_saddle": "C–C 2.20 Å", "log10_prefactor": 14.0}, {"step": "Ir(C2H4)* → Ir* + C2H4*", "values": "as above"}, {"step": "C2H4* → C2H4(g)", "times": "2", "values": "as above"}, {"step": "CCO* → CO* + C*", "values": "as above"}, {"step": "CO* → CO(g)", "times": "2", "values": "as above"}, {"step": "CH* → C* + H*", "times": "1/2", "values": "as above"}, {"step": "CH* + C* → CHC*", "times": "3/2", "values": "as above"}, {"step": "CHC* → C2* + H*", "times": "3/2", "values": "as above"}, {"step": "2 H* → H2*, with no saddle by assumption", "times": "7/2", "values": "as above"}, {"step": "H2* → H2(g)", "times": "7/2", "values": "as above"}, {"step": "Ir* → Ir(s)", "values": "as above"}]}, "by_thermodynamics": {"about": "Each reactant's most favourable overall reaction by itself or with the film, whatever its rate, among the calculated solids and this network's gases, by rev-vdW-DF2's free energy at 300 °C.", "Ir(C2H4)2(acac)": {"reaction": "Ir(C2H4)2(acac)(g) → Ir(s) + 17/4 C(s) + CO2(g) + 15/4 CH4(g)", "electronic energy, and free energy at 200, 300 and 400 °C with each gas at 1 bar, in eV": {"rev-vdW-DF2": [-4.35, -6.82, -7.28, -7.73], "r²SCAN+rVV10": [-4.37, -6.84, -7.31, -7.76], "optB88-vdW": [-4.28, -6.75, -7.21, -7.66], "RPBE": [-4.21, -6.68, -7.14, -7.59]}, "agreement": "The functionals agree on the sign at 300 °C, where they differ by up to 0.17 eV, or 2% of its mean size."}, "O2": {"reaction": "Ir(s) + O2(g) → IrO2(s)", "electronic energy, and free energy at 200, 300 and 400 °C with each gas at 1 bar, in eV": {"rev-vdW-DF2": [-2.81, -1.81, -1.61, -1.41], "r²SCAN+rVV10": [-2.98, -1.98, -1.78, -1.58], "optB88-vdW": [-3.06, -2.06, -1.87, -1.67], "RPBE": [-1.8, -0.8, -0.61, -0.41]}, "agreement": "The functionals agree on the sign at 300 °C, where they differ by up to 1.26 eV, or 86% of its mean size."}, "H2": "none"}, "decomposition_in_the_gas": {"method": "Single points in Gaussian bases in our DFT code, on PBE0-D3(BJ) structures, for the single steps that a search with the learned potential OrbMol-v2 found likeliest. Saddles have transition-state theory's rates, and bonds that break without one a ceiling, from rejoining at every collision. The rates are for 10 Pa of the vapour in 100 Pa of N2, and are forward ones alone, so less is lost where the products rejoin. Surfaces, chains and routes of several steps aren't counted, and can be far faster. Against 5 measured rates of silanes' and aluminium alkyls' eliminations at high pressure, the rates were off by a mean factor of 18.1 in ωB97M-V, 19.8 in PBE0-D3(BJ) and 86.0 in r²SCAN-D4. As free-energy barriers, in ωB97M-V, 8 differences between them of over 0.2 eV (0.68 on average) were 29% off, and 100% had the right sign. So ωB97M-V missed our pass mark (tenfold, with differences under 50% off and 85% right in sign). No transition metal's rate was checked, nor the slowing at low pressure. These rates aren't in the simulation.", "Ir(C2H4)2(acac)": {"no_result": "It isn't given here."}, "O2": {"fastest_at_400_°C": "O2 → 2 O", "log10 of a ceiling on the calculated channels' forward rate per second at 200, 300 and 400 °C": {"ωB97M-V": [-48.3, -38.7, -32.0], "PBE0-D3(BJ)": [-49.1, -39.4, -32.5], "r²SCAN-D4": [-51.4, -41.2, -34.1], "ωB97M(2)": [-47.9, -38.4, -31.7], "CCSD(T)": [-45.8, -36.6, -30.2]}}, "H2": {"fastest_at_400_°C": "H2 → 2 H", "log10 of a ceiling on the calculated channels' forward rate per second at 200, 300 and 400 °C": {"ωB97M-V": [-39.8, -31.6, -25.8], "PBE0-D3(BJ)": [-38.0, -30.1, -24.5], "r²SCAN-D4": [-39.4, -31.3, -25.6], "ωB97M(2)": [-39.8, -31.6, -25.8], "CCSD(T)": [-40.2, -31.9, -26.1]}}}}, "simulated_growth": {"about": "Simulated every 25 °C. Growth is the metal's atoms a nm² in the last cycle, and counts from 0.15. It's unlimited, as in chemical vapour deposition, if it's over 30 or if a dose of the precursor by itself still deposits over a quarter as much after 200 to 1,900 s of it, on the shared steps, which lack any traps or routes that this cycle's add. That deposit may then still be changing, by tenfold or more. What one reactant deposits otherwise is named at about that share, and etching is a net loss of the metal. Such rates assume an endless supply of gas. Self-limited growth needn't be saturated, since the cycle may clear the residues that stop a reactant by itself. A window is where growth is self-limited, the metal's share of the deposit is within 9 at.% of the film's, the precursor doesn't go on depositing with its residues, and no foreign solid is named. One is named only if it's favoured at the end of every dose (in unlimited growth, of the precursor's), among the elements and the incomplete set of compounds, nearly all binary, that were calculated. The face also has to hold over one atom a nm² of each of its foreign elements, even if only in whole ligands, so a solid may be favoured within a window too. Of several, the one that gains most for each of its atoms is named, though another may be more stable. All four functionals put every checked deposition from a halide, a carbonyl or RuO4 too far uphill, by about half of its enthalpy's mean size, so a lack of growth, or etching, may be false even where they agree.", "doubt": "In the model all sites are alike, and each fragment and top has the best place that was found, so on this face every site can act as the step's edge, and the terraces have no paths of their own. The precursor's carbon has no sink in the model's main runs, so any that stays shuts the face, and limits the growth by assumption. A lack of deposition by the precursor alone, or a window's upper end, is therefore no sign that it's stable. In the other limit, if its carbon can also become graphite with no barrier, which may be too easy, the precursor alone first goes on depositing at 200 °C in rev-vdW-DF2. Only bare C atoms and chains become graphite, so any other fragments can jam the face, and delay that by over 100 K. IrO2 or IrO3 leaves as fast as its vapour pressure in the model allows at 325 to 650 °C in rev-vdW-DF2; 500 to 650 °C in r²SCAN+rVV10; 325 to 650 °C in optB88-vdW. That rate is an upper bound, and the pressure can be several powers of ten off, so any etching, onset or end of growth there is unsure. Up to 400 °C the film is etched as IrO3 in only some functionals (400 °C in rev-vdW-DF2; 400 °C in optB88-vdW; 100 to 400 °C in RPBE), so that may be their error. At 100 °C that gas's vapour pressure is about 1e-16 Pa in rev-vdW-DF2, 1e-25 Pa in r²SCAN+rVV10, 1e-17 Pa in optB88-vdW and 1e3 Pa in RPBE.", "rev-vdW-DF2": {"outcomes": {"50 to 125 °C": "no growth of Ir, with solid C favoured", "150 to 350 °C": "self-limited growth", "375 °C": "no growth of Ir", "400 to 650 °C": "etching"}, "°C": [100, 150, 200, 250, 300, 350, 400], "Ir in a cycle": [0.012, 0.23, 2.2, 2.0, 1.9, 1.4, -5.0], "Ir from the precursor alone, with no sink for its carbon": [0, 0, 0, 0, 0, 0, 0], "Ir from the precursor alone, if its residues can form solids, and its carbon graphite, with no barrier": [0, 0.017, 5.7, 8.9, 83, 1200, 8700], "still_changing_in_the_last_cycle": "75 and 125 °C", "earlier_cycles_that_did_grow_where_the_last_doesn't,_if_ten_or_more": {"125 °C": 68}, "C left in broken ligands by its first dose": [15, 15, 14, 12, 11, 11, 11], "at_125_°C_where_the_cycles_give_no_growth": {"left_on_each_nm2": {"CH3C(O)O*": 5.8, "H*": 5.5, "CH3C(CH)O*": 0.34}, "most_limiting_step": "CH3C(O)O* → CH3CO* + O*, in the dose and purge of H2. Its barrier on the bare face is 1.27 eV. Made ten times faster both ways, it raises the growth a few cycles later from 0.013 to 0.24, the most of 30 tried that pile up no residue. Over the last 20 of 200 more cycles the mean growth is 0.26 with that haste, and 0.014 without."}}, "r²SCAN+rVV10": {"outcomes": {"50 to 100 °C": "no growth of Ir, with solid C favoured", "125 °C": "no growth of Ir", "150 to 550 °C": "self-limited growth", "575 to 650 °C": "etching"}, "°C": [100, 150, 200, 250, 300, 350, 400], "Ir in a cycle": [0.052, 1.1, 2.4, 2.1, 2.0, 1.9, 1.9], "Ir from the precursor alone, with no sink for its carbon": [0, 0, 0, 0, 0, 0, 0], "Ir from the precursor alone, if its residues can form solids, and its carbon graphite, with no barrier": [0, 0, 0.027, 6.0, 8.1, 61, 810], "earlier_cycles_that_did_grow_where_the_last_doesn't,_if_ten_or_more": {"125 °C": 78}, "C left in broken ligands by its first dose": [15, 14, 15, 14, 12, 11, 11], "at_125_°C_where_the_cycles_give_no_growth": {"left_on_each_nm2": {"CH3C(O)O*": 6.1, "H*": 5.6, "O*": 0.059}, "most_limiting_step": "CH3C(O)O* → CH2C(O)O* + H*, in the dose and purge of O2. Its barrier on the bare face is 1.32 eV. Made ten times faster both ways, it raises the growth a few cycles later from 0.052 to 0.42, the most of 40 tried that pile up no residue. Over the last 20 of 200 more cycles the mean growth is 0.48 with that haste, and 0.052 without."}}, "optB88-vdW": {"outcomes": {"50 to 125 °C": "no growth of Ir, with solid C favoured", "150 to 375 °C": "self-limited growth", "400 to 650 °C": "etching"}, "°C": [100, 150, 200, 250, 300, 350, 400], "Ir in a cycle": [0, 0.17, 2.2, 2.2, 2.0, 1.9, -0.21], "Ir from the precursor alone, with no sink for its carbon": [0, 0, 0, 0.014, 0.017, 0.025, 0.064], "Ir from the precursor alone, if its residues can form solids, and its carbon graphite, with no barrier": [0, 0.005, 0.017, 9.7, 22, 330, 3900], "earlier_cycles_that_did_grow_where_the_last_doesn't,_if_ten_or_more": {"125 °C": 14}, "C left in broken ligands by its first dose": [16, 16, 15, 12, 11, 11, 11], "at_125_°C_where_the_cycles_give_no_growth": {"left_on_each_nm2": {"H*": 5.4, "CH3C(O)O*": 4.7, "CH3C(CH)O*": 1.2, "O*": 0.39}, "most_limiting_step": "CH3C(O)O* → CH3CO* + O*, in the dose and purge of H2. Its barrier on the bare face is 1.29 eV. Made ten times faster both ways, it raises the growth a few cycles later from 0.0045 to 0.026, the most of 23 tried that pile up no residue. Over the last 20 of 200 more cycles the mean growth is 0.017 with that haste, and 0.0051 without."}}, "RPBE": {"outcomes": {"50 to 75 °C": "no growth of Ir", "100 to 650 °C": "etching"}, "°C": [100, 150, 200, 250, 300, 350, 400], "Ir in a cycle": [-0.81, -1.8, -7.8, -440, -4600, -12000, -23000], "Ir from the precursor alone, with no sink for its carbon": [0.014, 0.013, 0.011, 0.011, 0.011, 0.011, 0.012], "Ir from the precursor alone, if its residues can form solids, and its carbon graphite, with no barrier": [0.015, 0.013, 0.016, 0.051, 0.23, 0.89, 2.3], "C left in broken ligands by its first dose": [7.2, 6.9, 5.2, 4.6, 3.9, 3.2, 3.3], "at_75_°C_where_the_cycles_give_no_growth": {"left_on_each_nm2": {"O2*": 8.8, "H*": 5.5, "CO*": 2.5, "CH3C(CH)O*": 1.8}}}, "rev-vdW-DF2, if every adsorbate crowds every other": {"50 °C": "no growth of Ir, with solid IrO2 favoured", "75 to 150 °C": "no growth of Ir, with solid C favoured", "175 to 200 °C": "self-limited growth, with solid C favoured", "225 to 375 °C": "self-limited growth", "400 to 650 °C": "etching"}}, "one_simulated_cycle": {"about": "Cycle 3 of rev-vdW-DF2's simulation at 250 °C, on each nm². Only the largest amounts are given.", "doses": [{"dose": "Ir(C2H4)2(acac)", "gases_given_off_less_taken_up": {"H2(g)": 9.0, "CO(g)": 2.5, "Ir(C2H4)2(acac)(g)": -2.0, "C2H4(g)": 1.2, "CH3CHO(g)": 0.16, "C2H2(g)": 0.05, "CH2CO(g)": 0.048}, "left_after_its_purge": {"C2*": 3.4, "CH3C(CH)O*": 1.2, "CHC*": 0.91, "H*": 0.83}}, {"dose": "O2", "gases_given_off_less_taken_up": {"O2(g)": -19, "CO2(g)": 12, "H2O(g)": 3.1, "H2(g)": 0.16, "CO(g)": 0.013}, "left_after_its_purge": {"IrO3*": 3.4, "O*": 1.8, "IrO2*": 0.17}}, {"dose": "H2", "gases_given_off_less_taken_up": {"H2(g)": -13, "H2O(g)": 12}, "left_after_its_purge": {"H*": 0.58}}]}, "simulated_window_up_to_400_°C": {"rev-vdW-DF2": "150 to 350 °C", "r²SCAN+rVV10": "150 to 400 °C", "optB88-vdW": "150 to 375 °C", "RPBE": "none", "agreement": "The functionals disagree on whether there is one.", "rev-vdW-DF2, if every adsorbate crowds every other": "225 to 375 °C", "what the precursor's own deposition leaves of each window if its carbon can also become graphite with no barrier": {"rev-vdW-DF2": "150 to 175 °C", "r²SCAN+rVV10": "150 to 200 °C", "optB88-vdW": "150 to 200 °C"}, "caveat": "Within rev-vdW-DF2's window, a long dose of the precursor by itself favours solid C. It might go on decomposing on that solid, which the model can't show, so a real window may end far lower.", "solids_within_a_cycle": "At 250 °C rev-vdW-DF2 favours solid C after Ir(C2H4)2(acac), by 1.15 eV an atom; and IrO2 after O2, by 0.47 eV an atom. The model keeps such atoms on top, for another dose to remove, so a real film may be less pure, or that solid."}}